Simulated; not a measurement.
{"formula": "SeS2", "space_group": "C2", "property": "piezoelectric response", "method": {"name": "r²SCAN+rVV10, from the Berry phases and stresses of strained cells, the Born charges and the vibrations at Γ, at 0 K, with the response to a field in r²SCAN", "program": "dft", "known_error": "In our tests of r²SCAN on three crystals like wurtzite, d₃₃ was 2 to 20% from the measured one, and a soft crystal's coefficients, or those whose electrons' and atoms' parts largely cancel, can be much further off."}, "notes": ["The coefficients are the independent ones of one domain, in Voigt's notation, with x along a and y in the plane of a and b. e is for a held strain, and d for a free crystal. Both change sign in the inverted crystal.", "The remaining notes are on the crystal's structure and ground state.", "Another structure of this formula, one from Alexandria in space group P1, lies 19 meV per atom below the crystal.", "The gap in r²SCAN+rVV10 is typically 20 to 30% too narrow, by our tests."], "caution": "Some of these results are doubtful; see the notes after them.", "values": {"largest_longitudinal_e_C_per_m2": 0.12, "largest_longitudinal_d_pC_per_N": null, "largest_shear_d_pC_per_N": null, "size_of_hydrostatic_d_pC_per_N": 5.3, "largest_longitudinal_g_mV_m_per_N": null, "largest_thickness_coupling_k2_percent": 1.2, "largest_shear_thickness_coupling_k2_percent": null, "largest_clamped_film_e31f_C_per_m2": 0.1, "largest_harvesting_figure_GPa": 0.16, "e_C_per_m2": {"e14": 0.01, "e16": -0.05, "e21": -0.03, "e22": -0.09, "e23": -0.08, "e25": -0.02, "e34": -0.08, "e36": 0.0}, "d_pC_per_N": null, "elastic_constants_GPa": {"C11": 26.6, "C12": 3.5, "C13": 25.6, "C22": 18.2, "C23": 10.1, "C33": 63.4, "C44": 8.6, "C55": 23.9, "C66": 3.4, "C15": -9.9, "C25": 2.1, "C35": -32.9, "C46": 3.4}}, "structure": {"cell": {"a": 5.325, "b": 7.829, "c": 4.545, "beta": 121.3}, "sites": [["Se", "2a", 0, 0, 0], ["S", "4c", 0.1609, 0.8219, 0.4402]], "relaxed_in": "r²SCAN+rVV10", "starting_structure": "a calculated one from the Alexandria database"}, "ground_state": {"method": "r²SCAN+rVV10", "program": "dft", "energy_above_hull_meV_per_atom": 65, "magnetic_order": "none"}, "notes_on_the_results": {"notes": ["Strain coefficients, for a free crystal, as calculated but too unsure to count: d₁₄ = 11.3, d₁₆ = −26.4, d₂₁ = 1.8, d₂₂ = −0.9, d₂₃ = −6.2, d₂₅ = −8.5, d₃₄ = −15.7 and d₃₆ = 14.7 pC/N.", "The longitudinal e is largest in size along (x, y, z) = (0.08, 0.72, 0.69), at −0.12 C/m². Of that, −0.02 comes from the electrons with the atoms held, and −0.10 from the atoms' shifts, to which the vibration at 314 cm⁻¹ (64% S and 36% Se, by kinetic energy) gives −0.12.", "A plate's most nearly longitudinal thickness vibration has a coupling k² of up to 1.2%, with the plate's normal along (x, y, z) = (0.40, 0.79, 0.46). Along it, the static permittivity with the cell held is 4.6, and the stiffness against stretching is 23 GPa. A shear thickness vibration's k² is too unsure to count as a result, since a small error in the forces would change it by more than a quarter.", "In a film that its substrate holds in the plane, the transverse coefficient e₃₁,f, which is the charge on its faces for a stretch in the plane, is up to 0.10 C/m² in size, with the film's normal along (x, y, z) = (−0.92, 0.26, 0.29). With that normal, e₃₁,f is +0.10 C/m² for a stretch along (x, y, z) = (0.06, 0.82, −0.56), against +0.01 for one across that. Of the +0.10, +0.03 comes from the electrons with the atoms held, and +0.07 from the atoms' shifts, to which the vibration at 314 cm⁻¹ (64% S and 36% Se, by kinetic energy) gives +0.08. The harvesting figure e₃₁,f²/ε is up to 0.16 GPa, with the normal along (x, y, z) = (−0.95, 0.26, 0.20), where e₃₁,f is 0.09 C/m² in size and the film's relative permittivity is 6.3.", "The strain coefficients d are too unsure to count one by one, since together they would change by more than a quarter with C₁₁, C₂₂, … C₆₆ each 1 GPa stiffer and the vibrations stiffer by their likely error. Most of that change comes from the elastic constants. So stiffened, the largest longitudinal d would be 8.0 pC/N, a plate's largest voltage coefficient g would be 143 mV m/N and the largest shear coefficient would be 21.3 pC/N. The hydrostatic coefficient, which is the polarisation that an equal pressure on all sides gives, is less sensitive, and is 5.3 pC/N in size. The least principal strain coefficient for a field along the polar axis is too unsure to count as a result, since a small error in the forces would change it by more than a quarter.", "Those oversensitive figures came out as follows: the shear k² 3.0%, the largest longitudinal d 12.5 pC/N, a plate's largest g 214.9 mV m/N, the largest shear coefficient 35.1 pC/N and the least principal strain coefficient −3.6 pC/N."]}, "run_times": {"this_property": ["r²SCAN+rVV10 finite-difference Γ-point phonons with their ground state (3 atoms, 180 k-points): 15 s on 16 vCPUs (AMD EPYC).", "r²SCAN DFPT permittivity and Born charges with their ground state (3 atoms, 180 k-points, 600-point k-mesh for the density and further k-points of its own for the field's response): 60 s on 4 vCPUs (AMD EPYC).", "r²SCAN+rVV10 single point with Berry-phase polarisation, 9 runs (3 atoms, 392 k-points): 12 to 23 s each on 4 vCPUs (AMD EPYC), summing to 2.5 min.", "Together these used 18 vCPU-minutes."]}}